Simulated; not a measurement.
{"formula": "AgCuIn2S4", "space_group": "I-4", "property": "vacancy", "of": {"defect": "Ag vacancy", "charge": 0}, "method": {"name": "r²SCAN supercell, relaxed in a fixed cell", "program": "dft", "known_error": "In 25 pure metals the vacancy's energy was 0.3 eV from the measured one on average and up to 1.1 eV off, and five vacancies other than O's in compounds with a gap were 0.2 to 1.1 eV too low; no alloy or metallic compound was checked, and of magnetic compounds only two oxides, whose O vacancies were 0.3 and 0.9 eV too high."}, "notes": ["It is in a supercell of 64 atoms that repeats every 11.3 Å.", "In the compound the chemical potential of Ag is at most its element's, and wherever it is lower, the vacancy costs less by as much.", "This functional tends to spread holes that may really be localised, with a distortion and a deep level, and no starting structure was made to localise a single one.", "Only the neutral defect was calculated, though in a crystal with a gap a charged one may cost less.", "The remaining notes are on the crystal's structure and ground state.", "r²SCAN puts Cu's and Ag's filled d levels too high, so such a compound's gap is typically 0.6 to 1.1 eV too narrow, and can close."], "caution": "Some of these results are doubtful; see the notes after them.", "values": {"formation_energy_with_its_atom_put_in_its_element_eV": 0.62, "the_same_with_no_atom_moved_eV": 0.83, "element_as": "fcc Ag (space group Fm-3m)", "change_of_net_moment_muB": null}, "structure": {"cell": {"a": 5.671, "c": 11.362}, "sites": [["Ag", "2a", 0, 0, 0], ["Cu", "2c", 0, 0.5, 0.25], ["In", "2b", 0, 0, 0.5], ["In", "2d", 0, 0.5, 0.75], ["S", "8g", 0.2318, 0.2588, 0.3668]], "relaxed_in": "r²SCAN", "starting_structure": "a calculated one from the Materials Project"}, "ground_state": {"method": "r²SCAN", "program": "dft", "energy_above_hull_meV_per_atom": 6, "magnetic_order": "none"}, "notes_on_the_results": {"notes": ["Relaxing moves the nearest atoms: 4 S by 0.16 Å inwards.", "It has no moment in this cell, where both spins share an odd number of electrons equally, though a lone vacancy would have at least one unpaired. The crystal's gap in r²SCAN is 0.44 eV, and the vacancy leaves 1.0 holes in the valence band or near it. Electrons or holes crowd the band of so small a cell, and an estimate of that, 0.13 eV, has been taken off the energy. Even so, the vacancy's energy can lie 0.5 eV from a lone one's.", "A learned potential (PET-OMat) gave DFT its first guess, and found no other low minimum by pushing the atoms around this vacancy."]}, "run_times": {"this_property": ["The learned potential PET-OMat, relaxations of a supercell with a vacancy (63 atoms, 1 defect position): 24 s on 16 vCPUs (AMD EPYC).", "r²SCAN relaxation in a fixed cell, 2 runs (9 k-points, 4 steps): 34 s (64 atoms) and 38 s (63 atoms) on 16 vCPUs (Intel Xeon).", "r²SCAN single point, 4 runs (63 atoms): from 19 s to 38 s (both of those: 9 k-points, spin-polarised) on 16 vCPUs, summing to 96 s.", "r²SCAN single point (8 atoms, 72 k-points): 7 s on 4 vCPUs (Intel Xeon).", "Together these used 52 vCPU-minutes.", "Its runs, timed or not, include those on the perfect crystal, but not any shared ones behind its element's energy."]}}